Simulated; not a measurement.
{"material": "amorphous La₄₈Hf₂₅Al₁₇Mg₁₀ oxynitride with 29% N", "family": "amorphous high-κ oxides", "design": {"base": "La", "second": "Al", "second_percent": 17, "third": "Hf", "third_percent": 25, "fourth": "Mg", "fourth_percent": 10, "nitrogen": 29}, "nominal_atomic_percent": {"Al": 7.16, "Hf": 10.52, "La": 20.21, "Mg": 4.21, "N": 16.79, "O": 41.11}, "method": "The learned potential PET-MAD-S 1.6 cooled 6 melts of about 101 atoms (starting temperature 4300 to 4500 K) at 94 to 99 K/ps, with its pressure corrected to DFT's, to 45% of their starting temperature, and then to 300 K in a few ps. r²SCAN+rVV10 then relaxed each glass's atoms and volume at 0 K. Springs kept the hot anions from pairing. So fast a quench leaves more disorder than a real glass has, and the composition may really crystallise or unmix. VASP then calculated the cells in r²SCAN+rVV10 at one k-point, without spin. A cell counts as relaxed if no force is over 0.15 eV/Å. A learned potential proposes how the ions follow a strain or a field, and directions in which it slides are pinned. That can leave one cell's modulus a fifth too high. The moduli are Voigt's averages, an upper bound. Neighbours are counted within 1.32 times the cation's usual distance to its three nearest anions, and their means are over the cations. The mean bond length averages each kind of bond's median. The formation energy is from the elements' crystals and molecules, whose runs had their own cutoff and k-meshes, with no correction. The electrons' responses are plain r²SCAN's. The spectrum is of independent electrons on a finer mesh, with the empty bands raised by HSE06's shift. Tauc's line is fitted where α is 30,000 to 200,000 per cm, and no gap is given where it ends well below the cells' lowest transitions. The index is at 633 nm, from ε∞ in a finite field, with that spectrum's dispersion.", "check_against_measurements": {"summary": "Against measurements on dense films and bulk glasses of oxides and oxynitrides, this method's mean error, and its root-mean-square error in a change, were: density 1% low and 5% (45 cases); Young's modulus 18% low and 21% (29 cases); index 1% high and 3% (34 cases); dielectric constant κ 3% low and 37% (76 cases); Tauc gap 13% low and 23% (31 cases, and 1 with no value). Over amorphous materials of all sorts, they were 1% high and 2% for 50 bond lengths, and 1% high and 13% for 53 coordination numbers. No formation energy or thermal conductivity was compared.", "properties": {"density": {"bar": "met", "least_change_taken_as_resolved": "12%"}, "Young's modulus": {"bar": "missed, with an error in a change of 21% (23% among films), against a bar of 11% and 64% for predicting no change", "least_change_taken_as_resolved": "26%"}, "refractive index": {"bar": "missed, with an error in a change of 4.1% among films, against a bar of 3.5% and 19% for predicting no change", "least_change_taken_as_resolved": "7%"}, "dielectric constant κ": {"bar": "missed, with an error in a change of 37% (45% among films), against a bar of 15% and 90% for predicting no change", "least_change_taken_as_resolved": "57%"}, "Tauc gap": {"bar": "missed, with an error in a change of 23%, against a bar of 9% and 39% for predicting no change", "least_change_taken_as_resolved": "26%"}, "mean bond length": {"bar": "missed, with an error in a change of 2.7% among films, against a bar of 2% and 22% for predicting no change", "least_change_taken_as_resolved": "4%"}, "mean coordination number": {"bar": "missed, with an error in a change of 13% (15% among films), against a bar of 10% and 69% for predicting no change", "least_change_taken_as_resolved": "17%"}}}, "known_limit": "In the comparison with measurements, five of nine films with much La or Zr had a calculated κ of 1.6 to 1.8 times the measured one, though two of LaLuO₃ had a third too little. So a rise in κ that comes from adding either may not be real.", "density_g_per_cm3": {"mean": 6.469, "standard_error": 0.048, "cells": 6}, "youngs_modulus_gpa": {"mean": 99.367, "standard_error": 2.484, "cells": 6}, "refractive_index": {"mean": 2.187, "standard_error": 0.008, "cells": 4}, "static_dielectric_constant": {"mean": 21.658, "standard_error": 0.722, "cells": 4}, "tauc_gap_ev": {"mean": 3.602, "standard_error": 0.032, "cells": 4}, "mean_coordination": {"mean": 5.616, "standard_error": 0.06, "cells": 6}, "mean_bond_length_angstrom": {"mean": 2.284, "standard_error": 0.007, "cells": 6}, "formation_energy_ev_per_atom": {"mean": -2.918, "standard_error": 0.004, "cells": 6}, "reuss_lower_bound_on_youngs_modulus_gpa": 93.571, "neighbours": {"Al": {"N": {"number": 1.636, "median_distance_angstrom": 1.863}, "O": {"number": 2.386, "median_distance_angstrom": 1.789}}, "Hf": {"N": {"number": 2.172, "median_distance_angstrom": 2.087}, "O": {"number": 3.328, "median_distance_angstrom": 2.101}}, "La": {"N": {"number": 1.648, "median_distance_angstrom": 2.534}, "O": {"number": 4.82, "median_distance_angstrom": 2.498}}, "Mg": {"N": {"number": 1.08, "median_distance_angstrom": 2.141}, "O": {"number": 3.48, "median_distance_angstrom": 2.018}}, "N": {"Al": {"number": 0.706, "median_distance_angstrom": 1.863}, "Hf": {"number": 1.363, "median_distance_angstrom": 2.087}, "La": {"number": 1.971, "median_distance_angstrom": 2.534}, "Mg": {"number": 0.265, "median_distance_angstrom": 2.141}}, "O": {"Al": {"number": 0.422, "median_distance_angstrom": 1.789}, "Hf": {"number": 0.855, "median_distance_angstrom": 2.101}, "La": {"number": 2.361, "median_distance_angstrom": 2.498}, "Mg": {"number": 0.349, "median_distance_angstrom": 2.018}}}, "spectrum": {"note": "Near and below the gap it includes the defect states that so fast a quench leaves.", "photon_energy_ev": [2.6, 3.1, 3.6, 4.1, 4.6, 5.1, 5.6, 6.1, 6.6], "epsilon_2": [0.0, 0.0, 0.032, 0.388, 1.309, 2.24, 3.28, 3.915, 4.237]}, "notes_on_the_results": {"remarks": ["HSE06's highest filled and lowest empty levels at Γ, which may be a defect's, lie 3.62, 3.15, 3.51, 3.48 eV apart in the cells. It puts the six levels on each side of the gap 0.85 eV further apart, on average, than r²SCAN does.", "Tauc's line is fitted to the cells' mean r²SCAN spectrum of independent electrons, raised by that much, where α is 30,000 to 200,000 cm⁻¹. α first reaches 10,000 cm⁻¹ at 3.85 eV and 100,000 cm⁻¹ at 4.55 eV.", "The cells' own indices are 2.201, 2.185, 2.199, 2.165, and those cells' mean density is 6.477 g/cm³."]}, "run_times": ["melt and quench on the learned potential PET-MAD-S 1.6 (with VASP's single points, to correct its pressure), 6 runs (100 to 102 atoms): 5,078 to 5,524 s each on 4 vCPUs (AMD EPYC).", "r²SCAN+rVV10 relaxation in VASP, 6 runs (100 to 102 atoms): 808 to 2,258 s each on 16 vCPUs (AMD EPYC, Intel Xeon).", "r²SCAN response to a field in VASP, 4 runs (100 to 102 atoms): 1,491 to 4,678 s each on 16 vCPUs (AMD EPYC, Intel Xeon).", "r²SCAN+rVV10 force constants in VASP, 4 runs (100 to 102 atoms): 1,178 to 2,326 s each on 16 vCPUs (AMD EPYC, Intel Xeon).", "r²SCAN+rVV10 elastic constants in VASP, 6 runs (100 to 102 atoms): 1,393 to 5,029 s each on 16 vCPUs (AMD EPYC, Intel Xeon).", "HSE06 levels in VASP, 4 runs (100 to 102 atoms): 278 to 538 s each on 16 vCPUs (AMD EPYC, Intel Xeon).", "r²SCAN optical spectrum in VASP, 4 runs (100 to 102 atoms): 1,055 to 1,469 s each on 16 vCPUs (AMD EPYC, Intel Xeon)."]}